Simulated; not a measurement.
{"formula": "Zn4Se3S", "space_group": "P-43m", "property": "orbital make-up of the electronic states", "method": {"name": "r²SCAN, with Löwdin's projections of the states", "program": "our DFT code", "known_error": "In our tests on 61 crystals, our DFT code and VASP agreed within 0.05 eV on a centre and 1 point on a share nine times in ten, but another choice of orbitals often changes a share by 10 to 60% of itself, and typically moves a centre by 0.1 eV, or by 0.3 for an early metal's d and 0.7 for a metal's p."}, "notes": ["Our DFT code projects the states on free atoms' orbitals, made orthogonal by Löwdin's method, and our own script averages over energy, so counts and shares are approximate.", "A shell's centre is the mean energy of the middle 80% of its filled states, over all its element's atoms, and its marks are the means around their 10% and 90% points. Its count includes its share of the bonds, so a formally empty shell has one too.", "In our tests against measurement (in arXiv:1505.05245 and arXiv:2007.11150), r²SCAN put the d states of Zn and Cd 1.6 to 3.2 eV too high.", "Energies are from the valence-band top, and states are counted down to −17 eV. A shell may have gaps between its marks, so its centre is a mean and needn't be a level. Weight in a distant band can pull a mark far out, and the centre too.", "The shares of the highest filled and the lowest empty state are means over any states that are degenerate with them. Those within 0.3 eV can differ, since a flatter band nearby can outweigh that state.", "These states are calculated without spin–orbit coupling, which would split Se 4p.", "The remaining notes are on the crystal's structure and ground state.", "The gap in r²SCAN is typically 20 to 30% too narrow, by our tests."], "caution": "Some of these results are doubtful; see the notes after them.", "values": {"filled_shells": {"Zn 3d": {"electrons_per_atom": 10.0, "centre_eV": -6.36, "lower_mark_eV": -6.6, "upper_mark_eV": -5.8}, "Se 4p": {"electrons_per_atom": 5.2, "centre_eV": -2.41, "lower_mark_eV": -5.5, "upper_mark_eV": -0.7}, "S 3p": {"electrons_per_atom": 5.2, "centre_eV": -2.89, "lower_mark_eV": -5.8, "upper_mark_eV": -1.2}}, "shares_within_0.3_eV_of_the_valence_band_top_percent": {"Se 4p": 74, "S 3p": 16, "Zn 3d": 7, "the rest": 3}, "shares_within_0.3_eV_of_the_conduction_band_bottom_percent": {"Se 4p": 5, "S 3p": 2, "the rest": 93}, "shares_of_the_highest_filled_state_percent": {"Se 4p": 74, "S 3p": 17, "Zn 3d": 8, "the rest": 2}, "shares_of_the_lowest_empty_state_percent": {"the rest": 100}}, "structure": {"cell": {"a": 5.597}, "sites": [["Zn", "4e", 0.2436, 0.2436, 0.2436], ["Se", "3c", 0, 0.5, 0.5], ["S", "1a", 0, 0, 0]], "relaxed_in": "r²SCAN", "starting_structure": "an ordered model of a disordered alloy, made by putting other elements into a structure from the Materials Project or the Crystallography Open Database and relaxing it with the learned potential PET-OMat"}, "ground_state": {"method": "r²SCAN", "program": "our DFT code", "energy_above_hull_meV_per_atom": 7, "magnetic_order": "none"}, "notes_on_the_results": {"notes": ["At the conduction-band bottom the band is so light that few k-points lie near it, so the shares within 0.3 eV of it may be off by 10 points.", "The rest of the states lies in shells that aren't named, such as most elements' outer s, or in no orbital, as between the atoms. At the conduction-band bottom it is so large that the named shells are a poor description. Most metals' empty p shells aren't projected on, so their neighbours' counts and shares take in part of that weight."]}, "run_times": {"this_property": ["Our DFT code, r²SCAN single point with density of states (8 atoms, 5×5×5 k-mesh, 10×10×10 k-mesh for the density of states): 20 s on 4 vCPUs (AMD EPYC)."]}}